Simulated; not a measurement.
{"formula": "La3Ga5NbO14", "space_group": "C2", "property": "magnetic ground state among collinear orders", "method": {"name": "r²SCAN", "program": "dft", "known_error": "On insulators without a U in our tests, it told rightly whether a magnet has a net moment or is an antiferromagnet in 124 of 135, missed measured ordered moments by 0.4 μB on average, and gave an order to 9 of 22 that really have none. Its competing phases and elements may have used any of our builds. Put on one zero, their energies agreed within 0.13 meV per atom in nine of ten, but about one magnetic run in fifty ended in another state."}, "notes": ["The moments are spins alone, and a site's is that within a sphere whose radius is about 0.4 of its atom's shortest bond. That holds only a third to three quarters of a 4d or 5d ion's spin."], "caution": "Some of these results are doubtful; see the notes after them.", "structure": {"cell": {"a": 14.369, "b": 8.181, "c": 5.2, "beta": 90.91}, "sites": [["La", "2a", 0, 0, 0], ["La", "4c", 0.2134, 0.3644, 0.9863], ["Ga", "2b", 0, 0.3339, 0.5], ["Ga", "4c", 0.1237, 0.6884, 0.5052], ["Ga", "4c", 0.1636, 0.0756, 0.4686], ["Nb", "2a", 0, 0.5877, 0], ["O", "4c", 0.0434, 0.7634, 0.7536], ["O", "4c", 0.0704, 0.1931, 0.3007], ["O", "4c", 0.0766, 0.4423, 0.7298], ["O", "4c", 0.1128, 0.5493, 0.2205], ["O", "4c", 0.1544, 0.8751, 0.3071], ["O", "4c", 0.1662, 0.0811, 0.8163], ["O", "4c", 0.2332, 0.6593, 0.6954]], "relaxed_in": "r²SCAN", "starting_structure": "a calculated one from the Materials Project"}, "values": {"magnetic_order": "ferromagnetic", "kind_of_order_is_decided_in_this_method": false, "net_moment_μB_per_formula_unit": 1.0, "magnetisation_T": 0.038, "site_moments_μB": {"Nb": 0.43}, "list_of_orders_from_another_structure_or_filling": [{"order": "spins opposed in all of the Nb–Nb pairs at 5.17 Å and 2/3 at 8.27 Å", "energy_meV_per_magnetic_atom": -30}, {"order": "spins opposed in all of the Nb–Nb pairs at 5.17 Å and none at 8.27 Å", "energy_meV_per_magnetic_atom": -28}, {"order": "spins opposed in none of the Nb–Nb pairs at 5.17 Å and 2/3 at 8.27 Å", "energy_meV_per_magnetic_atom": -27}, {"order": "parallel spins", "energy_meV_per_magnetic_atom": 0}]}, "ground_state": {"method": "r²SCAN", "program": "dft", "energy_above_hull_meV_per_atom": 44}, "notes_on_the_results": {"notes": ["By their coarse meshes of k-points, the list's energies can be several meV off.", "In a separate calculation of its elastic constants at 0 K, a strain lowered the structure's energy, so it came out mechanically unstable. These values are for it undistorted.", "The crystal's relaxation began in space group P321 with 23 atoms in the primitive cell, and didn't keep that symmetry.", "The magnetic order is undecided, since the lowest states are too close to rank with confidence. One of them has opposed spins and no net moment, and the values are for another.", "No state is clearly lower than this one, of those found from five collinear starts. The list's distances and energies, per Nb, are from rougher runs with fewer k-points, on the structure to which parallel spins first relaxed. With the two compared states relaxed and with the full k-points, the best other state (spins opposed in none of the pairs at 5.17 Å and 2/3 at 8.27 Å) lies 0.1 meV per Nb lower. That is so slight that parallel spins are shown by convention. The gap depends on the order: in r²SCAN and on the same k-points, another state, with opposed spins and no net moment, has a gap that is 0.08 eV wider. The list leaves out the state without moments, which lies at +191.", "Parallel spins gain 199 meV per Nb by a distortion that changes the crystal's symmetry, to which an opposed order led, and the comparison allows for that.", "The list is from before parallel spins gained 199 meV per Nb, so its differences hold much of that gain, and aren't couplings of the spins.", "Without a U, the gap in r²SCAN of a compound with moments on an open d shell can be several times too narrow."]}}